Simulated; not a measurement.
{"formula": "PdCuAu", "space_group": "Cmcm", "property": "plasma frequency and Fermi velocity", "method": {"name": "r²SCAN", "program": "The DFT code and BoltzTraP2 26.3.1", "known_error": "In our tests on 28 metals, its plasma frequencies missed the measured ones by 13% in the median and were mostly too high, most of all in the magnets Fe and FeSn, at 1.7 and 2.6 times the measured."}, "notes": ["BoltzTraP2 interpolated the bands from 1763 irreducible k-points. The sums over the Fermi surface are at 300 K, without spin–orbit coupling. The plasma frequency is Drude's, unscreened. All electrons are taken to have one mean free path λ, which isn't calculated. Correlations that make electrons heavier are left out."], "values": {"plasma_frequency_eV": 6.49, "rms_fermi_velocity_1e5_m_per_s": 8.94, "resistivity_times_mean_free_path_1e-16_ohm_m2": 10.6, "lowest_plasma_frequency_eV": 6.11, "highest_plasma_frequency_eV": 6.9, "resistivity_times_mean_free_path_along_best_axis_1e-16_ohm_m2": 8.67, "resistivity_times_mean_free_path_along_worst_axis_1e-16_ohm_m2": 12.7}, "structure": {"cell": {"a": 2.765, "b": 15.675, "c": 4.083}, "sites": [["Pd", "4c", 0, 0.1057, 0.25], ["Cu", "4c", 0, 0.4596, 0.25], ["Au", "4c", 0, 0.2964, 0.25]], "relaxed_in": "r²SCAN", "starting_structure": "a calculated one from the Alexandria database"}, "ground_state": {"method": "r²SCAN", "program": "dft", "energy_above_hull_meV_per_atom": 59, "magnetic_order": "none"}, "notes_on_the_results": {"notes": ["The plasma frequency is 6.90 eV along a, 6.44 along c and 6.11 along b, with a root mean square of 6.49. On their own k-mesh, these sums have 0.30 states per eV and atom at the Fermi level.", "The resistivity times λ is 8.67 × 10⁻¹⁶ Ω m² along a, 11.3 along c and 12.7 along b, with a harmonic mean of 10.6.", "The remaining notes are on the crystal's structure and ground state.", "The crystal's relaxation began in space group P2_1/m with 6 atoms in the primitive cell, and ended within 0.03 Å of the higher symmetry of space group Cmcm."]}, "run_times": {"this_property": ["r²SCAN single point with band energies (6 atoms, 528 k-points, bands at 249 k-points): 29 s on 4 vCPUs (Intel Xeon).", "r²SCAN single point with band energies, 5 runs (6 atoms, 528 k-points): from 7 s (bands at 882 k-points) to 18 s (bands at 881 k-points) on 16 vCPUs, summing to 68 s.", "BoltzTraP2, band interpolation and Boltzmann transport, 3 runs (6 atoms, 8 bands): from 15 s (635 irreducible k-points) to 23 s (1,763 irreducible k-points) on 4 vCPUs (AMD EPYC), summing to 55 s.", "Together these used 24 vCPU-minutes."]}}